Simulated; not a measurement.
{"formula": "CsBe4(BO3)3", "space_group": "Pnma", "property": "elastic stiffness", "method": {"name": "r²SCAN, from the stresses under strains of about 1% with the atoms relaxed, at 0 K", "program": "dft", "known_error": "In our tests of r²SCAN on semiconductors and insulators without moments, the bulk modulus was typically 6% from the measured one (167 crystals), and the shear modulus 4%, mostly too high (57)."}, "notes": ["The constants are the independent ones, in Voigt's notation, with x along a and y in the plane of a and b.", "The first three moduli are a polycrystal's, as Hill's means of Reuss's and Voigt's bounds, and they give the sound speeds and the Debye temperature. The hydrostatic bulk modulus is a single crystal's, in the limit of zero pressure. The minimum conductivity is Cahill's estimate of what vibrations alone would carry in the same solid fully disordered, at high temperature, and isn't the crystal's.", "An elastically stable crystal can still have unstable vibrations.", "The remaining notes are on the crystal's structure and ground state.", "The gap in r²SCAN is typically 20 to 30% too narrow, by our tests."], "structure": {"cell": {"a": 8.386, "b": 13.371, "c": 6.46}, "sites": [["Cs", "4c", 0.0842, 0.25, 0.1584], ["Be", "8d", 0.0628, 0.5586, 0.4122], ["Be", "8d", 0.2257, 0.1423, 0.6434], ["B", "4c", 0.4533, 0.25, 0.8143], ["B", "8d", 0.173, 0.5312, 0.809], ["O", "4c", 0.3042, 0.25, 0.7268], ["O", "8d", 0.0289, 0.1619, 0.6418], ["O", "8d", 0.0526, 0.5336, 0.6606], ["O", "8d", 0.203, 0.6114, 0.927], ["O", "8d", 0.2402, 0.5578, 0.322]], "relaxed_in": "r²SCAN", "starting_structure": "a calculated one from the Materials Project"}, "values": {"bulk_modulus_GPa": 82.8, "shear_modulus_GPa": 52.6, "young_modulus_GPa": 130, "poisson_ratio": 0.24, "elastically_stable": true, "elastic_constants_GPa": {"C11": 146, "C12": 77.4, "C13": 55.7, "C22": 208, "C23": 63.1, "C33": 78.9, "C44": 57.5, "C55": 68.8, "C66": 87.3}, "density_g_per_cm3": 3.17, "hydrostatic_bulk_modulus_GPa": 73.8, "bulk_modulus_bounds_GPa": [73.8, 91.8], "shear_modulus_bounds_GPa": [46.7, 58.6], "universal_anisotropy_index": 1.5, "bulk_over_shear_modulus": 1.57, "young_moduli_along_x_y_z_GPa": [100, 148, 50.9], "linear_compressibilities_along_x_y_z_per_TPa": [2.52, 0.74, 10.3], "longitudinal_sound_speed_km_per_s": 6.95, "transverse_sound_speed_km_per_s": 4.08, "mean_sound_speed_km_per_s": 4.52, "debye_temperature_K": 611, "minimum_lattice_thermal_conductivity_W_per_m_K": 1.7}, "measured": ["Measured: density 3.176 g/cm³ (calculated from X-ray cell, X-ray diffraction)."], "ground_state": {"method": "r²SCAN", "program": "dft", "energy_above_hull_meV_per_atom": 0, "magnetic_order": "none"}, "run_times": {"this_property": ["r²SCAN relaxation in a fixed cell for the elastic constants, 7 runs (68 atoms, 36 k-points): from 19 s (5 steps) to 35 s (3 steps) on 16 vCPUs, summing to 3.2 min."]}}